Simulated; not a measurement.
{"formula": "Mg5Pt4Ge", "space_group": "P4/mmm", "property": "electric field gradients and quadrupole couplings", "method": {"name": "r²SCAN", "program": "dft", "known_error": "These runs use's own PAW data, which differ from the ground state's."}, "notes": ["The gradients are for atoms at rest. Vzz is the tensor's principal value of largest size. A coupling is the size of eQVzz/h, for the isotope's tabulated quadrupole moment Q (Stone, IAEA, INDC(NDS)-0833, 2021). A site's number counts its element's sites in the structure's order.", "Spin–orbit coupling is left out, which can move the gradients at and beside Pt. In our tests it moved some heavy elements' by next to nothing, and Bi's in Bi₂Se₃ by over half."], "caution": "Some of these results are doubtful; see the notes after them.", "values": {"sites": {"Mg1": {"Vzz_1e21_V_per_m2": 0.17, "asymmetry": 0.0, "isotope": "25Mg", "quadrupole_coupling_size_MHz": 0.801, "highest_NQR_line_MHz": 0.24}, "Mg2": {"Vzz_1e21_V_per_m2": 0.11, "asymmetry": 0.0, "isotope": "25Mg", "quadrupole_coupling_size_MHz": 0.507, "highest_NQR_line_MHz": 0.152}, "Mg3": {"Vzz_1e21_V_per_m2": 0.3, "asymmetry": 0.0, "isotope": "25Mg", "quadrupole_coupling_size_MHz": 1.46, "highest_NQR_line_MHz": 0.437}, "Pt1": {"Vzz_1e21_V_per_m2": -6.49, "asymmetry": 0.0, "Vzz_axis": "along c (towards a neighbouring Pt)"}, "Pt2": {"Vzz_1e21_V_per_m2": -1.88, "asymmetry": 0.0, "Vzz_axis": "along c"}, "Ge": {"Vzz_1e21_V_per_m2": 0.95, "asymmetry": 0.0, "isotope": "73Ge", "quadrupole_coupling_size_MHz": 4.5, "highest_NQR_line_MHz": 0.75}}}, "structure": {"cell": {"a": 3.211, "c": 15.554}, "sites": [["Mg", "1a", 0, 0, 0], ["Mg", "2g", 0, 0, 0.1942], ["Mg", "2g", 0, 0, 0.3877], ["Pt", "2h", 0.5, 0.5, 0.0969], ["Pt", "2h", 0.5, 0.5, 0.2934], ["Ge", "1d", 0.5, 0.5, 0.5]], "relaxed_in": "r²SCAN", "starting_structure": "a calculated one from the Alexandria database"}, "ground_state": {"method": "r²SCAN", "program": "dft", "energy_above_hull_meV_per_atom": 77, "magnetic_order": "none"}, "notes_on_the_results": {"notes": ["At Pt1, a coarser mesh of k-points changes the gradient by 6%.", "At Pt2, a coarser mesh of k-points changes the gradient by 22%.", "By Löwdin's projections in the DFT code, Pt1's d orbitals hold 9.44 electrons, and dxy + dx²−y² − (dxz + dyz)/2 − dz² is +0.04, with z along the axis of Vzz; Pt2's d orbitals hold 9.43 electrons, and dxy + dx²−y² − (dxz + dyz)/2 − dz² is +0.02, with z along the axis of Vzz. These counts move charge from anions to cations, so they compare only between sites with like neighbours, and to about 0.03 electron. A positive imbalance makes Vzz more positive, but uneven p orbitals, which aren't counted, often outweigh it.", "The gradient at Pt1 and Pt2 is what is left of large parts that cancel.", "At Mg1, Mg2, Mg3 and Ge, a coarser mesh of k-points may change the gradient by up to a quarter, or by 0.04 × 10²¹ V/m² where it is small.", "We haven't compared a gradient at Pt1 and Pt2 with measurement, so the known error doesn't cover it.", "The remaining notes are on the crystal's structure and ground state.", "Started from a learned potential's guess instead, DFT relaxes the crystal into another form, with space group P4/mmm and 16.12 Å³ per atom, which is 32 meV per atom lower, and which the energy above the hull doesn't count."]}, "run_times": {"this_property": ["r²SCAN single point with electric field gradients (10 atoms, 2,592 k-points): 2.1 min on 4 vCPUs (Intel Xeon).", "r²SCAN single point with electric field gradients on a coarser k-mesh as a check (10 atoms, 1,176 k-points): 67 s on 4 vCPUs (Intel Xeon).", "r²SCAN single point (10 atoms, 576 k-points): 23 s on 4 vCPUs (AMD EPYC).", "Together these used 14 vCPU-minutes."]}}